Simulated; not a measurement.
{"formula": "Pt3Te4", "space_group": "R-3m", "property": "relaxed structure and formation energy", "method": {"name": "r²SCAN+rVV10", "program": "our DFT code", "known_error": "On layered crystals in our tests, it missed measured formation enthalpies by 0.08 eV per atom and volumes by 1.9% on average. Its competing phases and elements may have used any of our builds. Put on one zero, their energies agreed within 0.13 meV per atom in nine of ten, but about one magnetic run in fifty ended in another state."}, "notes": ["The values with spin–orbit coupling rest on a further run, with no atom moved. All the others leave it out. In our tests on six compounds, our DFT code and VASP differed by 0.01 eV per atom on average in the coupling's effect on the formation energy.", "The hull is built from a list of measured and predicted phases of these elements, in the same method. Most of those were relaxed by a learned potential and then loosely by DFT, which in a few left the potential's cell as it was.", "In our tests the cohesive energies of 22 transition metals missed by 0.4 eV per atom on average, and a compound carries its elements' errors in proportion.", "The states at the Fermi level are averaged over about 0.1 eV.", "A label such as Pt1 counts that element's sites, in the structure's order.", "The formation energy is relative to fcc Pt and trigonal Te."], "values": {"formation_energy_eV_per_atom": -0.407, "energy_above_hull_meV_per_atom": 0, "cohesive_energy_eV_per_atom": 4.46, "band_gap_eV": 0.0, "states_at_fermi_level_per_eV_per_atom": 0.29, "unenhanced_sommerfeld_coefficient_mJ_per_K2_per_mol_of_atoms": 0.68, "density_g_per_cm3": 10.97, "volume_Å3_per_atom": 23.68, "magnetic_order": "none", "formation_energy_with_spin_orbit_eV_per_atom": -0.38, "band_gap_with_spin_orbit_eV": 0.0, "states_at_fermi_level_with_spin_orbit_per_eV_per_atom": 0.3, "dimensions_of_bonding": 2, "is_polar": false, "nearest_neighbours_Å": {"Pt–Te": 2.61}, "neighbours": {"Pt1": "6 Te at 2.69 Å [PtTe₆ octahedron, angles 84 to 96°]", "Pt2": "3 Te at 2.61 Å and 3 Pt at 2.73 Å", "Te1": "3 Pt at 2.69 Å", "Te2": "3 Pt at 2.61 Å"}, "lowest_mixture_of_other_formulas": [{"formula": "Pt2Te3", "space_group": "R-3m", "share_of_atoms": 0.714, "formation_energy_eV_per_atom": -0.415, "structure_is_from": "the Materials Project"}, {"formula": "PtTe", "space_group": "R-3m", "share_of_atoms": 0.286, "formation_energy_eV_per_atom": -0.367, "structure_is_from": "the Materials Project"}], "energy_above_that_mixture_meV_per_atom": -6}, "measured": ["Measured at an unlisted temperature: a = 3.988 Å and c = 35.390 Å (Zeitschrift für Kristallographie 193, 217, 1990; COD 8104024). The relaxed volume is 2.0% larger. In the measured cell, the relaxed fractional coordinates put every atom within 0.11 Å of its measured place.", "The measured resistivity is about 26 μΩ cm, in the basal plane, at room temperature, by a four-point probe, on a single crystal (Boukhvalov et al., The Journal of Physical Chemistry Letters, 2021).", "Measured: band gap 0 eV (trigonal layered mitrofanovite, metallic, no gap).", "Measured: volume 23.21 Å³/atom (diffraction)."], "structure": {"cell": {"a": 3.996, "c": 35.965}, "sites": [["Pt", "3a", 0, 0, 0], ["Pt", "6c", 0, 0, 0.1464], ["Te", "6c", 0, 0, 0.2949], ["Te", "6c", 0, 0, 0.4459]], "relaxed_in": "r²SCAN+rVV10", "before_relaxation": {"source": "a measured one from the Crystallography Open Database", "space_group": "R-3m", "cell": {"a": 3.988, "c": 35.39}, "sites": [["Pt", "3a", 0, 0, 0], ["Pt", "6c", 0, 0, 0.146], ["Te", "6c", 0, 0, 0.295], ["Te", "6c", 0, 0, 0.443]]}}, "notes_on_the_results": {"notes": ["DFT reaches this structure both by itself and after a learned potential has taken the relaxation's first steps. No distortion of lower symmetry was looked for, except any that an order of spins or orbitals brings, so the crystal may be unstable against one.", "Through its 6 Te, Pt1 shares edges with 6 Pt. Through its 3 Te, Pt2 shares corners with 6 Pt (Pt–Te–Pt 100°).", "The strongest bonds, judged by their lengths, form layers, and the shortest contact between those is Te–Te at 3.53 Å.", "Learned potentials relaxed some other structures of this formula and put them higher, and DFT didn't calculate them. The nearest is in space group C2/m, and is estimated to lie about 130 meV per atom higher.", "The relaxed crystal is itself among the listed phases, one from the Materials Project, and the Materials Project or the COD lists a sample in its space group.", "No lower state came from starting with parallel spins."]}, "run_times": {"relaxation_and_ground_state": ["Our DFT code, r²SCAN+rVV10 single point, 5 runs (7 atoms): from 6 s (196 k-points, light settings) to 9 s (196 k-points, spin-polarised, light settings) on 4 vCPUs (AMD EPYC), summing to 39 s.", "Our DFT code, r²SCAN+rVV10 relaxation, 2 runs (7 atoms): 8 s (256 k-points, 7 steps) and 12 s (675 k-points, 6 steps) on 16 vCPUs (AMD EPYC).", "Our DFT code, r²SCAN+rVV10 relaxation, 2 runs (7 atoms, 98 k-points, 5 steps): 10 to 11 s each on 4 vCPUs (AMD EPYC).", "Our DFT code, r²SCAN+rVV10 single point with band energies (7 atoms, 338 k-points, bands at 140 k-points): 6 s on 16 vCPUs (AMD EPYC).", "Our DFT code, r²SCAN+rVV10 single point with density of states (7 atoms, 121 k-points, 968-point k-mesh for the density of states): 12 s on 4 vCPUs (AMD EPYC).", "Our DFT code, r²SCAN+rVV10+SOC single point with density of states (7 atoms, 121 k-points, 968-point k-mesh for the density of states): 12 s on 16 vCPUs (AMD EPYC).", "Together these used 15 vCPU-minutes."]}}